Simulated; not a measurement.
{"formula": "CrI2", "space_group": "Cmc2_1", "property": "altermagnetism and spin splitting", "method": {"name": "r²SCAN+U+rVV10 (U = 1 eV on Cr)", "program": "dft", "known_error": "Its classing of a given order agreed with a second analysis for all 137 antiferromagnets in our tests, so it is as sure as the calculated order and structure."}, "notes": ["The values leave out spin–orbit coupling.", "The remaining notes are on the crystal's structure and ground state.", "In our tests on five chlorides and bromides, the gap in r²SCAN with a U was up to 1.5 eV too narrow.", "r²SCAN+U+rVV10 can choose the wrong magnetic order, or give one to a crystal that really has none."], "caution": "The crystal's structure or ground state is in some doubt; see the notes after the results.", "values": {"is_altermagnet": false, "largest_spin_moment_within_a_sphere_μB": 3.73, "best_other_order_less_best_altermagnet_meV_per_magnetic_atom": -7.9}, "measured": ["Measured: ordered moment 2.95 μB (for Cr, 8 K, time-of-flight neutron powder diffraction)."], "structure": {"cell": {"a": 3.945, "b": 7.559, "c": 13.557}, "sites": [["Cr", "4a", 0, 0.1632, 0], ["I", "4a", 0, 0.2065, 0.378], ["I", "4a", 0, 0.4679, 0.6219]], "relaxed_in": "r²SCAN+U+rVV10 (U = 1 eV on Cr)", "starting_structure": "a calculated one from the Materials Project"}, "ground_state": {"method": "r²SCAN+U+rVV10", "program": "dft", "energy_above_hull_meV_per_atom": 0, "magnetic_order": "antiferromagnetic"}, "notes_on_the_results": {"notes": ["In the calculated order, spins are parallel out to 3.94 Å, and opposed in all of the Cr–Cr pairs at 4.26 Å. The real crystal's pattern can be another.", "It isn't an altermagnet, since a translation takes one spin's atoms to the other's, which makes the two spins' bands the same at every k-point. Of the orders that were searched, the best altermagnet lies 7.9 meV per Cr higher. That compares the best order of each sort on the structure and k-points of the search's rougher runs, and so leaves out what each gains by relaxing.", "The remaining notes are on the crystal's structure and ground state.", "The crystal's relaxation moved far from the starting structure.", "The lowest calculated mixture of competing phases rests on the fitted energy of Cr, with which that metal's compounds are usually off by 0.1 eV for each of its atoms, and seldom by over 0.3. Alloys and other metal-rich compounds of Cr are left out in r²SCAN+U+rVV10, and one of them might lower the mixture."]}}